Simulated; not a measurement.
{"formula": "CaSeO4", "space_group": "I4_1/a", "property": "relaxed structure and formation energy", "method": {"name": "r²SCAN", "program": "dft", "known_error": "On oxides and halides in our tests, it missed measured formation enthalpies by 0.07 eV per atom and volumes by 1% on average. Its competing phases and elements may have used any of our builds. Put on one zero, their energies agreed within 0.13 meV per atom in nine of ten, but about one magnetic run in fifty ended in another state."}, "notes": ["A learned potential took the relaxation's first steps, and DFT finished it. No distortion of lower symmetry was looked for, except any that an order of spins or orbitals brings, so the crystal may be unstable against one.", "The hull is built from a list of measured and predicted phases of these elements, in the same method. Most of those were relaxed by a learned potential and then loosely by DFT, which in a few left the potential's cell as it was.", "The formation energy is relative to fcc Ca, trigonal Se and O₂ molecules.", "The gap in r²SCAN is typically 20 to 30% too narrow, by our tests."], "structure": {"origin_choice": 2, "cell": {"a": 5.055, "c": 11.631}, "sites": [["Ca", "4a", 0, 0.25, 0.125], ["Se", "4b", 0, 0.25, 0.625], ["O", "16f", 0.1319, 0.009, 0.7014]], "relaxed_in": "r²SCAN", "before_relaxation": {"source": "a calculated one from the Materials Project", "space_group": "I4_1/a", "origin_choice": 2, "cell": {"a": 5.065, "c": 11.62}, "sites": [["Ca", "4a", 0, 0.25, 0.125], ["Se", "4b", 0, 0.25, 0.625], ["O", "16f", 0.1323, 0.0085, 0.7017]]}}, "values": {"formation_energy_eV_per_atom": -1.814, "energy_above_hull_meV_per_atom": 0, "cohesive_energy_eV_per_atom": 4.48, "band_gap_eV": 4.46, "gap_is_direct": false, "least_direct_gap_eV": 4.51, "density_g_per_cm3": 4.09, "volume_Å3_per_atom": 12.38, "magnetic_order": "none", "dimensions_of_bonding": 3, "is_polar": false, "nearest_neighbours_Å": {"Se–O": 1.65, "Ca–O": 2.44}, "neighbours": {"Ca": "8 O (4 at 2.44 and 4 at 2.50 Å) [CaO₈ triangular dodecahedron]", "Se": "4 O at 1.65 Å [SeO₄ tetrahedron, angles 107 to 115°]", "O": "1 Se at 1.65 Å and 2 Ca at 2.44 and 2.50 Å"}, "shortest_distances_of_other_pairs_Å": {"Ca–Ca": 3.85}, "lowest_mixture_of_other_formulas": [{"formula": "CaSeO3", "space_group": "P2_1/c", "share_of_atoms": 0.833, "formation_energy_eV_per_atom": -2.038, "structure_is_from": "the Materials Project"}, {"formula": "O2", "space_group": "C2/m", "share_of_atoms": 0.167, "formation_energy_eV_per_atom": -0.028, "structure_is_from": "the Materials Project"}], "energy_above_that_mixture_meV_per_atom": -111}, "measured": ["Measured: density 3.93 g/cm³ (tetragonal).", "Measured on CaSeO4 (phase not stated): formation enthalpy -1120 kJ/mol.", "Measured on CaSeO4 (phase not stated): formation enthalpy -265.25 kcal/mol, or -1.9171 eV/atom (298 K).", "Measured on CaSeO4 (phase not stated): formation enthalpy -265.25 kcal/mol (298 K)."], "notes_on_the_results": {"notes": ["Through its 8 O, Ca shares edges with 4 Ca, and corners with 8 Se. Through its 4 O, Se shares corners with 8 Ca.", "Another structure of this formula, one from the Materials Project in space group Cmce, lies 1 meV per atom below the crystal, which counts as a tie, and its volume is about 11% larger.", "The relaxed crystal is itself among the listed phases, one from the Materials Project, and the Materials Project or the COD lists a sample in its space group.", "No moments survive from a start with parallel spins.", "The band gap is indirect, from a point near k = (0.12, 0.22, 0) to Γ. The least direct gap lies at Γ. Here k is in the reciprocal axes of the conventional cell."]}, "run_times": {"relaxation_and_ground_state": ["r²SCAN single point, 2 runs (12 atoms): 9 s (75 k-points, spin-polarised) and 15 s (256 k-points) on 4 vCPUs (Intel Xeon).", "r²SCAN relaxation (12 atoms, 75 k-points, 5 steps): 9 s on 4 vCPUs (Intel Xeon).", "r²SCAN single point with band energies, 2 runs (12 atoms, 75 k-points): 9 s (bands at 13 k-points) and 12 s (bands at 81 k-points) on 4 vCPUs (Intel Xeon).", "Together these used 3.6 vCPU-minutes."]}}